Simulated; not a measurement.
{"formula": "Fr3Bi2Cl9", "space_group": "P-3m1", "property": "spin–orbit splittings at the band edges", "method": {"name": "r²SCAN with spin–orbit coupling", "program": "dft", "known_error": "In our tests on 11 semiconductors with no atom heavier than tellurium, r²SCAN's split-off energies were typically 5% under the measured ones (in Carrier and Wei, arXiv:cond-mat/0403409), while its gaps are usually too narrow, and its spin splittings have had only one test against measurement (Sakano et al., arXiv:1205.3005)."}, "notes": ["The bands, and so the gap, were made self-consistent with spin–orbit coupling, with no atom moved.", "The crystal has an inversion, which with time reversal keeps every level twofold, so no band's spins are split.", "The remaining notes are on the crystal's structure and ground state.", "Nearly all the compounds of Fr from which the hull is built are copies of like elements' compounds, so a missing competing phase is likelier than usual.", "Without spin–orbit coupling, the gap in r²SCAN+rVV10 of a compound of Pb, Bi or Po can be far wider than the real one, as it is in PbTe and Bi₂Te₃.", "With spin–orbit coupling a gap in r²SCAN+rVV10 is usually too narrow, so it needn't be nearer the real one than the gap without."], "structure": {"cell": {"a": 7.61, "c": 9.426}, "sites": [["Fr", "1a", 0, 0, 0], ["Fr", "2d", "1/3", "2/3", 0.3376], ["Bi", "2d", "1/3", "2/3", 0.8102], ["Cl", "3e", 0.5, 0, 0], ["Cl", "6i", 0.1677, 0.8323, 0.663]], "relaxed_in": "r²SCAN+rVV10", "starting_structure": "a guess, made by putting other elements into another crystal's structure, with its cell estimated from like compounds, by learned potentials and a fit to DFT's volumes"}, "values": {"r²SCAN_gap_without_the_coupling_eV": 3.43, "r²SCAN_gap_with_the_coupling_eV": 2.34, "valence_top_at": "Γ", "conduction_bottom_at": "A", "valence_spin_splitting_meV": 0, "valence_spin_splitting_coefficient_α_eV_Å": 0, "conduction_spin_splitting_meV": 0, "conduction_spin_splitting_coefficient_α_eV_Å": 0}, "ground_state": {"method": "r²SCAN+rVV10", "program": "dft", "energy_above_hull_meV_per_atom": 0, "magnetic_order": "none"}, "notes_on_the_results": {"notes": ["Without the coupling, the conduction edge at Γ has three levels within 475 meV. With it, the second pair of levels there lies 1.41 eV higher than the first, and the third 1.64 eV higher. The closest fit to one threefold level has a split-off energy of 1.47 eV. That doesn't count as a value, since levels so far apart may be unrelated, and fit by chance.", "Without the coupling, the valence edge isn't a threefold level that lies clear of the other bands, so it gets no split-off energy."]}, "run_times": {"this_property": ["r²SCAN single point, 2 runs (14 atoms): 15 s (18 k-points) and 25 s (100 k-points) on 4 vCPUs (AMD EPYC).", "r²SCAN single point with band energies, 2 runs (14 atoms, 18 k-points): 16 s (bands at 3 k-points) and 28 s (bands at 24 k-points) on 4 vCPUs (AMD EPYC).", "r²SCAN+SOC single point with band energies (14 atoms, 18 k-points, with a search for the band edges over many further k-points): 7.2 min on 16 vCPUs (Intel Xeon).", "Together these used 2.0 vCPU-hours."]}}